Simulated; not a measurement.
{"formula": "La3Ru8P8", "space_group": "P4/mmm", "property": "plasma frequency and Fermi velocity", "method": {"name": "r²SCAN", "program": "The DFT code and BoltzTraP2 26.3.1", "known_error": "In our tests on 28 metals, its plasma frequencies missed the measured ones by 13% in the median and were mostly too high, most of all in the magnets Fe and FeSn, at 1.7 and 2.6 times the measured."}, "notes": ["BoltzTraP2 interpolated the bands from 72 irreducible k-points. The sums over the Fermi surface are at 300 K, without spin–orbit coupling. The plasma frequency is Drude's, unscreened. All electrons are taken to have one mean free path λ, which isn't calculated. Correlations that make electrons heavier are left out."], "values": {"plasma_frequency_eV": 2.44, "rms_fermi_velocity_1e5_m_per_s": 3.34, "resistivity_times_mean_free_path_1e-16_ohm_m2": 30.3, "lowest_plasma_frequency_eV": 2.12, "highest_plasma_frequency_eV": 2.59, "resistivity_times_mean_free_path_along_best_axis_1e-16_ohm_m2": 27.8, "resistivity_times_mean_free_path_along_worst_axis_1e-16_ohm_m2": 37.2}, "structure": {"cell": {"a": 5.679, "c": 10.854}, "sites": [["La", "1a", 0, 0, 0], ["La", "2e", 0, 0.5, 0.5], ["Ru", "8r", 0.251, 0.251, 0.2475], ["P", "2g", 0, 0, 0.3502], ["P", "2h", 0.5, 0.5, 0.3523], ["P", "4i", 0, 0.5, 0.1415]], "relaxed_in": "r²SCAN", "starting_structure": "a calculated one from the Open Quantum Materials Database"}, "ground_state": {"method": "r²SCAN", "program": "dft", "energy_above_hull_meV_per_atom": 34, "magnetic_order": "none"}, "notes_on_the_results": {"notes": ["The plasma frequency is 2.59 eV in the ab plane and 2.12 along c, with a root mean square of 2.44. On their own k-mesh, these sums have 0.38 states per eV and atom at the Fermi level.", "The resistivity times λ is 27.8 × 10⁻¹⁶ Ω m² in the ab plane and 37.2 along c, with a harmonic mean of 30.3."]}, "run_times": {"this_property": ["r²SCAN single point with band energies, 3 runs (19 atoms, 128 k-points): from 12 s (bands at 30 k-points) to 53 s (bands at 320 k-points) on 16 vCPUs (AMD EPYC), summing to 81 s.", "BoltzTraP2, band interpolation and Boltzmann transport, 2 runs (19 atoms): 2 s (7 bands, 30 irreducible k-points) and 2 s (8 bands, 72 irreducible k-points) on 4 vCPUs (Intel Xeon).", "Together these used 22 vCPU-minutes."]}}